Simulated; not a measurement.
{"formula": "MgAl2O4", "space_group": "Fd-3m", "property": "point defect", "of": {"defect": "interstitial Al"}, "method": {"name": "DD-RSH-CAM supercell at one k-point, with the atoms relaxed from where r²SCAN left them after a search in PBEsol, and corrected for its size, with r²SCAN's changes of energy in a larger supercell of 182 atoms", "program": "VASP 6.6.1, with our DFT code for the band gap and the permittivities, and pydefect 0.10.1 for the correction", "known_error": "This sort of defect wasn't checked systematically, but donors' levels deeper than 0.1 eV were 0.4 eV from measured ones on average, and anion vacancies' 0.2 eV; those tests had no larger supercell and no relaxation in the hybrid."}, "notes": ["Charges from +3 to +1 were calculated, in a supercell of 84 atoms whose images lie 9.9 Å apart. There, at one mean-value k-point, away from Γ, VASP relaxed eight defect structures with PBEsol, and then, with r²SCAN, the best at each charge that the defect held. A relaxation stops, often at its first step in the second functional, once it is predicted to gain under 4 meV more in the first or 8 meV in the second, and that gain is counted. One that runs out of steps may have up to 50 meV left. The size correction (after Kumagai and Oba) uses a static permittivity of 7.9.", "Each charge's spin was chosen in PBEsol, at a k-point that splits degenerate levels, so a higher one may be the true one. Only its likeliest places were calculated, so a lower one may have been missed. Only the nearest neighbours are listed, so longer bonds may be left out.", "The remaining notes are on the crystal's structure and ground state.", "The gap in r²SCAN is typically 20 to 30% too narrow, by our tests."], "caution": "Some of these results are doubtful; see the notes after them.", "values": {"host_band_gap_eV": 9.3, "stable_charges": [3, 2, 1, 0], "further_charges_may_be_stable": true, "transition_levels": [{"charges": "+3/+2", "above_valence_band_eV": 6.61, "below_conduction_band_eV": 2.69}, {"charges": "+2/+1", "above_valence_band_eV": 7.46, "below_conduction_band_eV": 1.84}, {"charges": "+1/0", "above_valence_band_eV": 9.21, "below_conduction_band_eV": 0.09, "kind": "shallow donor"}], "capture_of_a_carrier": {"charge_before": 2, "captures": "hole", "zero_phonon_line_eV": 6.61, "relaxation_energy_eV": 1.94, "mean_phonon_energy_meV": 87, "huang_rhys_factor": null, "classical_barrier_to_nonradiative_capture_eV": 2.82, "emission_peak_if_radiative_eV": 4.68, "emission_width_at_300_K_eV": 1.0}}, "structure": {"origin_choice": 2, "cell": {"a": 8.085}, "sites": [["Mg", "8a", 0.125, 0.125, 0.125], ["Al", "16d", 0.5, 0.5, 0.5], ["O", "32e", 0.2636, 0.2636, 0.2636]], "relaxed_in": "r²SCAN", "starting_structure": "a measured one from the Crystallography Open Database"}, "ground_state": {"method": "r²SCAN", "program": "our DFT code", "energy_above_hull_meV_per_atom": 0, "magnetic_order": "none"}, "notes_on_the_results": {"notes": ["VASP then relaxed the perfect cell and three of the defect's structures in DD-RSH-CAM, on the same lattice. The perfect cell's atoms moved by up to 0.01 Å, which gained 0.04 eV, and the defect's structures were given the same moves beforehand. The valence-band top is the perfect cell's highest level, moved by r²SCAN's step from its k-point to the true top. The gap of 9.30 eV is DD-RSH-CAM's by our DFT code on r²SCAN's structure, less the 0.02 eV by which relaxing narrowed it at the cell's k-point. DD-RSH-CAM's share of exact exchange falls from 100% at short range to 34% at long range, which is the inverse of the crystal's electronic permittivity, and is half way between at 0.3 Å.", "With r²SCAN, VASP also relaxed the states that are stable or nearly so in a larger supercell, of 182 atoms whose images lie 12.8 Å apart, and corrected them likewise. That changed their energies by +0.12 eV at +3, +0.04 eV at +2 and −0.03 eV at +1. DD-RSH-CAM wasn't run in that cell, and its energies at those charges are given the same changes.", "As the Fermi level rises through the gap, the defect's charge goes from +3 to +2, then +1, then 0. (+3/+2) lies 6.61 eV above the valence-band top and 2.69 eV below the conduction-band bottom. (+2/+1) lies 7.46 eV above the valence-band top and 1.84 eV below the conduction-band bottom. (+1/0) is shallow: no supercell had that charge, and a hydrogen-like model with a calculated band mass of 0.4 free-electron masses binds it by roughly 0.086 eV. No negative state was found to be stable in the gap.", "Counting from the valence-band top, the study from r²SCAN's energies, in HSE06's gap of 7.2 eV, has (+3/+2) at 4.97 eV; (+2/+1) at 6.21 eV; (+1/0) shallow, about 0.086 eV from the conduction-band bottom by a hydrogen-like model. That puts (+3/+2) 2.21 eV and (+2/+1) 0.96 eV below HSE06's conduction-band bottom.", "At a charge of +3, it has 6 O at 1.85 to 1.93 Å and 2 Mg at 2.24 Å. At a charge of +2, with one unpaired electron and 43% of the atoms' spin on one Al, it has 3 O at 1.72 to 1.84 Å, and one Mg atom has moved 1.6 Å away from it. At a charge of +1, it has 3 O at 1.74 to 1.99 Å, and one Mg atom has moved 1.3 Å away from it.", "The defect's own relaxation in DD-RSH-CAM gained 0.04 eV at +3, 0.04 eV at +2 and 0.07 eV at +1.", "At a charge of +2 the defect can capture a hole from the valence-band top, which frees 6.61 eV. The atoms then move, by 9.5 amu^½ Å in mass-weighted distance, and give 1.94 eV to phonons, so the emission peaks at 4.68 eV. Of that relaxation, 0.67 eV is the correction for the cell's size, mostly for the ions' polarisation beyond it. The motion and its forces are only those within the cell. By the forces that set off that motion, the phonons' mean energy is 87 meV, and so the Huang–Rhys factor is 22. That makes the band 0.97 eV wide at half its height in the cold, and 1.00 eV at 300 K. The two states' parabolas cross 2.8 eV up, which is the classical barrier to capture without light. Any error in DD-RSH-CAM's gap passes into these energies. Stiff modes rule the phonons' mean energy, and far softer ones the atoms' motion, so that Huang–Rhys factor can't be trusted. This hybrid's light wasn't checked against measurement.", "No run was made at a charge of 0, so a deeper state there isn't ruled out. No run was made at a negative charge, since the search stops where PBEsol shows no level of the defect's own for more electrons, so such a state isn't ruled out. No search was made for a distortion that traps its electron on the host's atoms, and one so light is taken to stay free.", "A shallow level's depth isn't the hybrid's own, since the model takes its mass and permittivity from the study in r²SCAN. In our tests on nine oxides of Zn, Cd or main-group metals, DD-RSH-CAM's gap was always wider than the measured one, by 0.7 eV on average. So this gap may be too wide, and levels may lie nearer one edge or both than is given."]}, "run_times": {"this_property": ["Our DFT code, r²SCAN DFPT permittivity and Born charges with their ground state (14 atoms, 4×4×4 k-mesh, 4×4×4 k-mesh for the density and further k-points of its own for the field's response): 6 s on 4 vCPUs (Intel Xeon 6975P-C).", "Our DFT code, RPA@r²SCAN dielectric matrix at one q-point with its ground state (14 atoms, 4 k-points, 1,186 empty bands, 150 eV screening cutoff): 5 s on 16 vCPUs (AMD EPYC).", "Our DFT code, DD-RSH-CAM single point (14 atoms, 4×4×4 k-mesh): 6 s on 16 vCPUs (AMD EPYC).", "Our DFT code, DD-RSH-CAM's screened stand-in single point with band energies (14 atoms, 4×4×4 k-mesh, bands at 1 k-point): 36 s on 16 vCPUs (Intel Xeon).", "Our DFT code, r²SCAN single point (14 atoms, 4×4×4 k-mesh): 5 s on 4 vCPUs (AMD EPYC).", "Our DFT code, HSE06 single point with band energies (14 atoms, 4×4×4 k-mesh, bands at 1 k-point): 14 s on 16 vCPUs (AMD EPYC).", "Our DFT code, r²SCAN single point with band energies (14 atoms, 5×5×5 k-mesh, bands at 4 k-points): 4 s on 4 vCPUs (AMD EPYC).", "Our DFT code, r²SCAN DFPT Γ-point phonons, permittivity and Born charges with their ground state (14 atoms, 4×4×4 k-mesh, 4×4×4 k-mesh for the density and further k-points of its own for the field's response): 30 s on 4 vCPUs (AMD EPYC).", "pydefect, finite-size charge corrections, 20 runs: 1 to 4 s each on 4 vCPUs (AMD EPYC), summing to 45 s.", "Its runs, timed or not, include those on the perfect crystal, and the semilocal search for the defect's structures."]}}